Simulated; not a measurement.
{"formula": "CaPtZn", "space_group": "Pnma", "property": "optical response and colour of a metal", "method": {"name": "r²SCAN", "program": "dft", "known_error": "In our tests on 21 metals, its reflectance near 633 nm missed the measured one by 4 percentage points in the median, but by 19 to 28 in copper, TiN and AuAl₂, and in an earlier test by 38 in VN."}, "notes": ["The spectrum is that of independent particles, without local fields or spin–orbit coupling. The free electrons' damping isn't calculated, but taken as 0.1 eV. The transitions between bands are smeared by 0.1 eV, and their lifetimes, which would smooth peaks and dips, are left out.", "A reflectance is a flat surface's at normal incidence, and the colour is that of its mirror reflection in daylight. They and ε are means over polarisations. The film is free-standing and has that mean ε, and the sunlight is AM1.5G. The sphere is far smaller than the wavelength, and a value for a range is a mean over photon energy. The dip is the lowest clear local minimum from 390 to 750 nm, and its place is only rough.", "The lowest plasmon is taken as the first energy at which ε₁ rises through zero with an ε₂ under 2, or under 5 if that zero is sharp. The strongest peak of energy loss can lie far higher."], "values": {"unscreened_plasma_energy_of_free_electrons_eV": 4.75, "least_unscreened_plasma_energy_over_polarisations_eV": 4.29, "polarisation_of_plasmon_and_onset": "along b", "lowest_plasmon_eV": 6.98, "interband_onset_eV": null, "reflectance_percent": {"450 nm": 53, "550 nm": 56, "633 nm": 53, "650 nm": 52}, "permittivity_at_633_nm": {"ε1": -0.27, "ε2": 19}, "dip_in_reflectance": {"wavelength_nm": 690, "reflectance_percent": 51}, "interband_ε2": {"0.5 eV": 27, "0.75 eV": 38, "1 eV": 29, "1.25 eV": 18, "1.5 eV": 17, "2 eV": 19, "3 eV": 10, "5 eV": 4.5}, "plasmonic_quality_−ε1/ε2_at_633_nm": 0.01, "colour_CIELAB": {"L*": 80, "a*": -5, "b*": 3, "C*": 6}, "sunlight_absorbed_by_an_opaque_piece_percent": 41, "daylight_through_a_10_nm_film_percent": 24, "width_of_hyperbolic_range_eV": 0.0, "absorption_of_a_small_sphere_in_water_um2_per_um3": {"400 to 700 nm": 19, "700 to 1350 nm": 7.0}, "mean_interband_ε2_from_800_to_2500_nm": 27}, "structure": {"cell": {"a": 7.079, "b": 4.348, "c": 7.656}, "sites": [["Ca", "4c", 0.0118, 0.25, 0.191], ["Pt", "4c", 0.2881, 0.25, 0.8967], ["Zn", "4c", 0.1625, 0.25, 0.5772]], "relaxed_in": "r²SCAN", "starting_structure": "a calculated one from the Open Quantum Materials Database"}, "ground_state": {"method": "r²SCAN", "program": "dft", "energy_above_hull_meV_per_atom": 0, "magnetic_order": "none"}, "notes_on_the_results": {"notes": ["The free electrons' plasma energy is 4.75 eV (4.3 along a, 5.3 along b and 4.6 along c). The plasmon is given for light polarised along b, where the crystal conducts best. That polarisation's ε₁ first rises through zero at 1.83 eV, but with an ε₂ of 16 that is too damped to count as a plasmon. The lowest zero that is sharp, or has little loss, is the plasmon at 6.98 eV. By axis, the lowest plasmons are: none under 8 eV (a zero at 1.40 eV is too damped) along a, 6.98 eV (a zero at 1.83 eV is too damped) along b and none under 8 eV (a zero at 1.49 eV is too damped) along c.", "Up to 8 eV, the mean ε₂ of the transitions between bands has a local peak of 38 at 0.8 eV. For light polarised along b, the ε₂ of the transitions between bands is already over 1 at 0.3 eV, the lowest energy that is looked at, so no onset is given. A clear window, in which it stays under 1 just above the plasmon, is looked for only where the plasmon lies under 5 eV.", "At 633 nm, by axis, ε is 3.3 + 17i along a, 0.02 + 18i along b and −4.2 + 22i along c. Depending on the polarisation, it reflects 48% along a, 52% along b and 59% along c, a contrast of 11 points.", "The absorption of a small sphere of it in water has no strong, clear peak between 0.5 and 5 eV, but rises to 118 μm² per μm³ by 5 eV. The sphere's plasmon needs ε₁ near −3.5 and a small ε₂.", "From 1.40 eV to 2.52 eV, ε₁ is negative for one polarisation and positive for another, and that is the widest of several such stretches. But to count as hyperbolic it has to be larger in size than ε₂ in both, and no such range is 0.05 eV wide. Within that stretch it comes nearest at 1.96 eV, where ε is 3.3 + 17i along a, 0.01 + 18i along b and −4.2 + 22i along c."]}, "run_times": {"this_property": ["r²SCAN single point with independent-particle optics (12 atoms, 240 k-points, 60-point k-mesh for the optics, 190 bands, k·p interpolation between the k-points): 2.6 min on 4 vCPUs (AMD EPYC)."]}}